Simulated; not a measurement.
{"formula": "Na2Y(CO3)2(OH)", "space_group": "C2/c", "property": "electric field gradients and quadrupole couplings", "method": {"name": "r²SCAN+rVV10", "program": "dft", "known_error": "In our tests on 74 crystals, 83 quadrupole couplings of various elements lay typically 10% from the measured ones, and within 25% four times in five, though small ones can be far off."}, "notes": ["The gradients are for atoms at rest. Vzz is the tensor's principal value of largest size. A coupling is the size of eQVzz/h, for the isotope's tabulated quadrupole moment Q (Stone, IAEA, INDC(NDS)-0833, 2021). A site's number counts its element's sites in the structure's order.", "Our tests had no ²H. Where water or a CH₃, NH₃ or NH₄ group turns, a measured coupling is an average, and can be far smaller.", "The remaining notes are on the crystal's structure and ground state.", "The gap in r²SCAN+rVV10 is typically 20 to 30% too narrow, by our tests."], "caution": "Some of these results are doubtful; see the notes after them.", "values": {"sites": {"Na1": {"Vzz_1e21_V_per_m2": -0.57, "asymmetry": 0.8, "Vzz_axis": "at 39° to its shortest bond (to O)", "isotope": "23Na", "quadrupole_coupling_size_MHz": 1.42, "highest_NQR_line_MHz": 0.783}, "Na2": {"Vzz_1e21_V_per_m2": -1.37, "asymmetry": 0.79, "Vzz_axis": "at 14° to its shortest bond (to O)", "isotope": "23Na", "quadrupole_coupling_size_MHz": 3.44, "highest_NQR_line_MHz": 1.89}, "Y": {"Vzz_1e21_V_per_m2": 4.48, "asymmetry": 0.78}, "H": {"Vzz_1e21_V_per_m2": 3.98, "asymmetry": 0.02, "isotope": "2H", "quadrupole_coupling_size_MHz": 0.275, "highest_NQR_line_MHz": 0.207}, "C1": {"Vzz_1e21_V_per_m2": 3.1, "asymmetry": 0.19}, "C2": {"Vzz_1e21_V_per_m2": 3.09, "asymmetry": 0.25}, "O1": {"Vzz_1e21_V_per_m2": 11.9, "asymmetry": 0.78, "isotope": "17O", "quadrupole_coupling_size_MHz": 7.38, "highest_NQR_line_MHz": 2.03}, "O2": {"Vzz_1e21_V_per_m2": 11.5, "asymmetry": 0.03, "isotope": "17O", "quadrupole_coupling_size_MHz": 7.12, "highest_NQR_line_MHz": 2.13}, "O3": {"Vzz_1e21_V_per_m2": -12.8, "asymmetry": 0.9, "isotope": "17O", "quadrupole_coupling_size_MHz": 7.93, "highest_NQR_line_MHz": 2.13}, "O4": {"Vzz_1e21_V_per_m2": 11.0, "asymmetry": 0.99, "isotope": "17O", "quadrupole_coupling_size_MHz": 6.81, "highest_NQR_line_MHz": 1.8}, "O5": {"Vzz_1e21_V_per_m2": 11.7, "asymmetry": 0.74, "isotope": "17O", "quadrupole_coupling_size_MHz": 7.21, "highest_NQR_line_MHz": 1.99}, "O6": {"Vzz_1e21_V_per_m2": 11.7, "asymmetry": 0.86, "isotope": "17O", "quadrupole_coupling_size_MHz": 7.27, "highest_NQR_line_MHz": 1.97}, "O7": {"Vzz_1e21_V_per_m2": -12.7, "asymmetry": 0.77, "isotope": "17O", "quadrupole_coupling_size_MHz": 7.85, "highest_NQR_line_MHz": 2.16}}}, "structure": {"cell": {"a": 17.3, "b": 6.081, "c": 11.176, "beta": 95.74}, "sites": [["Na", "8f", 0.11, 0.1043, 0.381], ["Na", "8f", 0.2345, 0.0907, 0.1422], ["Y", "8f", 0.0619, 0.3407, 0.6311], ["H", "8f", 0.1014, 0.3347, 0.8817], ["C", "8f", 0.0659, 0.2042, 0.1163], ["C", "8f", 0.2104, 0.4269, 0.5781], ["O", "8f", 0.0057, 0.313, 0.0689], ["O", "8f", 0.0625, 0.2605, 0.8274], ["O", "8f", 0.0819, 0.0135, 0.0798], ["O", "8f", 0.1092, 0.3005, 0.2002], ["O", "8f", 0.152, 0.4339, 0.4937], ["O", "8f", 0.2004, 0.3075, 0.6716], ["O", "8f", 0.2285, 0.0361, 0.9311]], "relaxed_in": "r²SCAN+rVV10", "starting_structure": "a calculated one from the Materials Project"}, "ground_state": {"method": "r²SCAN+rVV10", "program": "dft", "energy_above_hull_meV_per_atom": 6, "magnetic_order": "none"}, "notes_on_the_results": {"notes": ["Where the asymmetry is near 1, Vzz's sign and axis say little."]}, "run_times": {"this_property": ["r²SCAN+rVV10 single point with electric field gradients (52 atoms, 72 k-points): 23 s on 16 vCPUs (AMD EPYC)."]}}